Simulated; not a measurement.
{"formula": "La3Ni2O6", "space_group": "I4/mmm", "property": "Raman spectrum", "method": {"name": "harmonic modes at Γ, from force constants by displacements in r²SCAN+U", "program": "The DFT code, with our own scripts for the modes and their symmetries", "known_error": "In our tests on 11 magnets with a gap, ten of them with a U, half of 62 measured Raman lines were met within 1.2%, and nine in ten within 3.8%."}, "notes": ["Only a few kinds of bond are examined in naming a mode's motion, so it may also stretch others.", "The magnetic order has less symmetry than the atoms, and the modes are averaged over its domains, so any splitting that it causes is left out.", "Scattering by magnons is left out.", "The remaining notes are on the crystal's structure and ground state.", "In our tests on oxides, the gap in r²SCAN with a U missed measured ones by 0.5 eV on average, and was about as often too wide as too narrow.", "r²SCAN+U can choose the wrong magnetic order, or give one to a crystal that really has none."], "caution": "The crystal's structure or ground state is in some doubt; see the notes after the results.", "structure": {"cell": {"a": 4.036, "c": 19.001}, "sites": [["La", "2a", 0, 0, 0], ["La", "4e", 0, 0, 0.1834], ["Ni", "4e", 0, 0, 0.4274], ["O", "4d", 0, 0.5, 0.25], ["O", "8g", 0, 0.5, 0.083]], "relaxed_in": "r²SCAN+U (U = 2.4 eV on Ni)", "starting_structure": "a measured one from the Crystallography Open Database"}, "values": {"lines_allowed_by_symmetry": 10, "strongest_line_cm-1": null, "strongest_line_percent_of_area": null, "strongest_line_efficiency_1e-9_per_cm_per_sr": null, "total_efficiency_1e-9_per_cm_per_sr": null, "lines": [{"frequency_cm-1": 113, "symmetry": "Eg", "kinetic_energy_and_motion": "La 88%"}, {"frequency_cm-1": 147, "symmetry": "A1g", "kinetic_energy_and_motion": "Ni 95%"}, {"frequency_cm-1": 152, "symmetry": "Eg", "kinetic_energy_and_motion": "Ni 61%, O 27%"}, {"frequency_cm-1": 218, "symmetry": "A1g", "kinetic_energy_and_motion": "La 96%"}, {"frequency_cm-1": 236, "symmetry": "B1g", "kinetic_energy_and_motion": "O 100%"}, {"frequency_cm-1": 324, "symmetry": "Eg", "kinetic_energy_and_motion": "O 79%, Ni 21%"}, {"frequency_cm-1": 332, "symmetry": "B1g", "kinetic_energy_and_motion": "O 100%"}, {"frequency_cm-1": 423, "symmetry": "A1g", "kinetic_energy_and_motion": "O 95%"}, {"frequency_cm-1": 445, "symmetry": "Eg", "kinetic_energy_and_motion": "O 100%"}, {"frequency_cm-1": 468, "symmetry": "Eg", "kinetic_energy_and_motion": "O 91%; stretches Ni–O"}], "optical_modes_by_where_symmetry_allows_them": {"Raman": "3A1g + 2B1g + 5Eg", "infrared": "4A2u + 5Eu", "neither Raman nor infrared": "B2u"}}, "ground_state": {"method": "r²SCAN+U", "program": "dft", "energy_above_hull_meV_per_atom": 91, "magnetic_order": "antiferromagnetic"}, "notes_on_the_results": {"notes": ["The lines' areas aren't calculated. The DFT code gives a magnet's only in a GGA, and in PBEsol without a U this one has no gap, or almost none.", "A separate calculation of its harmonic spectrum, by frozen waves, found no imaginary mode at its own wavevectors.", "The remaining notes are on the crystal's structure and ground state.", "The lowest calculated mixture of competing phases rests on the fitted energy of Ni, with which that metal's compounds are usually off by 0.1 eV for each of its atoms, and seldom by over 0.3. Alloys and other metal-rich compounds of Ni are left out in r²SCAN+U, and one of them might lower the mixture."]}, "run_times": {"this_property": ["r²SCAN+U finite-difference Γ-point phonons with their ground state (22 atoms, 75 k-points, spin-polarised): 26 min on 16 vCPUs (AMD EPYC).", "PBEsol single point (22 atoms, 32 k-points, spin-polarised): 16 s on 4 vCPUs (AMD EPYC).", "Together these used 6.9 vCPU-hours."]}}